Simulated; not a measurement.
{"material": "amorphous Hf₈₅Lu₉Si₆ oxynitride with 50% N", "nominal_atomic_percent": {"Hf": 33.15, "Lu": 3.51, "N": 30.5, "O": 30.5, "Si": 2.34}, "how_its_cells_were_made": "The learned potential PET-MAD-S 1.6 cooled 6 melts of about 100 atoms (starting temperature 4300 to 4500 K) at 97 to 300 K/ps, with its pressure corrected to DFT's, to 45% of their starting temperature, and then to 300 K in a few ps. VASP, in r²SCAN+rVV10 without spin, then relaxed each glass's atoms and volume at 0 K. Springs kept the hot anions from pairing. So fast a quench leaves more disorder than a real glass has, and the composition may really crystallise or unmix.", "cell": "Number 5 of 6. One cell's values scatter about the glass's.", "atoms_in_the_cell": {"Hf": 33, "Lu": 3, "N": 31, "O": 30, "Si": 3}, "structure": {"method": "A learned potential's quench, last relaxed in r²SCAN+rVV10 by our DFT code.", "cubic_cell_side_angstrom": 10.981, "positions_angstrom": {"Hf": [[10.37, 6.31, 7.41], [10.71, 4.02, 4.12], [7.07, 3.01, 0.14], [2.77, 9.16, 9.4], [4.73, 2.21, 1.93], [8.83, 8.84, 9.2], [2.24, 5.96, 8.69], [6.63, 9.2, 3.7], [4.03, 5.03, 0.79], [10.4, 7.24, 3.73], [8.88, 8.6, 1.54], [10.76, 3.44, 8.7], [7.66, 7.08, 5.62], [8.09, 10.22, 6.56], [5.43, 4.89, 6.0], [7.97, 3.04, 6.29], [0.8, 9.68, 0.85], [4.76, 8.5, 6.74], [4.89, 3.01, 8.77], [2.4, 3.52, 6.59], [10.47, 10.84, 3.55], [7.52, 4.31, 3.42], [2.71, 5.25, 3.64], [3.9, 8.28, 1.42], [0.19, 0.41, 6.77], [7.53, 5.94, 8.41], [8.34, 1.13, 8.74], [3.16, 10.26, 4.06], [10.1, 2.11, 0.99], [5.49, 1.41, 5.21], [1.99, 1.91, 2.93], [1.62, 8.27, 6.66], [3.32, 0.62, 7.36]], "Lu": [[9.57, 5.26, 0.22], [5.59, 10.9, 9.93], [2.09, 1.66, 10.31]], "N": [[3.91, 1.26, 9.18], [4.88, 3.48, 10.76], [5.3, 6.72, 0.8], [4.22, 2.37, 6.57], [1.46, 1.95, 7.58], [9.72, 10.68, 5.39], [3.25, 7.61, 7.93], [6.42, 3.28, 4.89], [2.81, 6.58, 2.1], [10.69, 8.98, 2.65], [9.94, 9.14, 10.93], [2.02, 8.13, 0.09], [8.69, 7.7, 7.4], [0.69, 7.44, 8.39], [2.33, 5.46, 10.66], [4.04, 1.18, 3.59], [1.38, 0.41, 4.36], [7.39, 7.5, 9.82], [7.24, 1.12, 6.58], [1.72, 10.13, 7.33], [8.37, 8.01, 3.75], [6.64, 9.01, 5.7], [9.52, 5.14, 8.96], [7.43, 10.27, 8.84], [8.88, 2.16, 10.34], [0.41, 3.07, 10.56], [3.38, 3.81, 2.44], [5.99, 6.67, 6.91], [6.35, 1.18, 1.0], [9.03, 0.64, 2.19], [0.92, 4.77, 7.43]], "O": [[1.66, 3.36, 4.66], [6.23, 3.76, 2.02], [2.5, 9.67, 2.25], [7.19, 9.71, 1.65], [6.75, 0.26, 3.63], [0.81, 5.72, 3.93], [4.28, 9.46, 10.79], [4.48, 9.89, 8.22], [9.6, 2.29, 7.43], [9.31, 5.45, 3.61], [8.52, 5.25, 6.38], [3.64, 4.54, 8.03], [3.56, 5.19, 5.43], [9.8, 10.63, 8.06], [6.53, 4.06, 7.64], [3.18, 8.44, 5.33], [0.24, 3.08, 2.54], [6.48, 5.8, 4.38], [4.42, 10.65, 5.79], [3.03, 1.53, 1.17], [9.02, 3.06, 4.56], [0.09, 6.39, 1.26], [4.77, 8.93, 3.16], [8.13, 6.68, 1.23], [10.97, 7.48, 5.62], [8.74, 3.68, 1.5], [7.22, 5.06, 10.46], [1.54, 10.62, 10.16], [6.56, 1.97, 9.29], [0.63, 0.7, 1.65]], "Si": [[7.39, 0.37, 2.06], [1.66, 6.59, 0.78], [6.83, 6.58, 0.15]]}}, "density": {"method": "The volume that VASP's r²SCAN+rVV10 gave after the learned potential's quench.", "known_error": "It was 4% from the measured density (root mean square) in 45 oxide glasses and dense films.", "g_per_cm3": 9.3}, "thermal_conductivity": {"method": "Calculated by the harmonic theory of Allen and Feldman, in r²SCAN+rVV10 without spin, by our plane-wave PAW DFT code. That relaxed the cell's atoms again at its volume, to 0.003 eV/Å, and found its force constants by perturbation theory, at 500 eV and Γ. They were interpolated to 4×4×4 wavevectors, with the long-ranged forces of the Born charges. A mode's diffusivity sums its couplings to the others by the heat flux, and we gave that sum's delta function a Gaussian's standard deviation of 1.1 meV, which is four spacings of the lower half of the modes. The modes have Bose–Einstein statistics, and the structure is frozen at every temperature. Anharmonicity, the long free paths of sound waves, any electrons' heat and a film's interfaces are left out.", "known_error": "It usually reads low, and it failed its check on films. For about 55 bulk oxide glasses at room temperature, it gave a median 0.8 of the measured value, and 0.65 to 1.1 for eight in ten. About a quarter of those were measured as diffusivities, which we multiplied by our own heat capacities. For 19 oxide and nitride films the median was 0.8 too, but that range was 0.5 to 1.6, and it predicted the changes between one laboratory's films no better than assuming none. In–Zn and In–Ga–Zn oxides read 0.45 to 0.75, and no oxide of Hf or Zr could be checked. Other temperatures are nearly unchecked, and the cold values can be much lower still, as Si₃N₄'s was at 100 K.", "at_300_k_w_per_m_k": 0.738, "along_x_y_and_z_at_300_k_w_per_m_k": [0.784, 0.717, 0.713], "by_temperature_w_per_m_k": {"100 K": 0.379, "150 K": 0.506, "200 K": 0.606, "250 K": 0.682, "300 K": 0.738, "400 K": 0.809, "500 K": 0.849, "600 K": 0.874}}, "dielectric_response": {"method": "Perturbation theory in r²SCAN+rVV10 by our DFT code, on a shifted 2×2×2 mesh, with the ions' part from the harmonic modes at Γ. One soft mode can dominate that part in a cell.", "known_error": "These weren't themselves checked against measurements. In 356 oxide cells both constants were a median 2% above those of a method in VASP, whose static constant erred by about 25% against measured oxides. That one was 1.6 to 1.8 times too high for five of nine films with much La or Zr, and only 0.4 to 0.6 of the four highest measured constants, those of Nb₂O₅, SrTa₂O₆, LaLuO₃ and a bismuth borate.", "electronic_dielectric_constant": 5.61, "static_dielectric_constant": 23.6, "mean_born_charges_e": {"Hf": 4.76, "Lu": 3.76, "N": -3.21, "O": -2.62, "Si": 3.33}}, "notes_on_the_results": {"remarks": ["2 of the 6 melts showed Bragg peaks at first, and ended amorphous only when cooled again, faster."]}, "run_times": ["r²SCAN+rVV10 relaxation, perturbation theory with a field and Allen–Feldman sums in our DFT code (100 atoms): 1,086 s on 16 vCPUs (AMD EPYC)."]}